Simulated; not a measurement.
{"formula": "LaScTe3", "space_group": "Pnma", "property": "relaxed structure and formation energy", "method": {"name": "r²SCAN+rVV10", "program": "dft"}, "notes": ["A learned potential took the relaxation's first steps, and DFT finished it. No distortion of lower symmetry was looked for, except any that an order of spins or orbitals brings, so the crystal may be unstable against one.", "The values with spin–orbit coupling rest on a further run, with no atom moved. All the others leave it out.", "The hull is built from a list of measured and predicted phases of these elements, in the same method. Most of those were relaxed by a learned potential and then loosely by DFT, which in a few left the potential's cell as it was.", "In our tests the cohesive energies of 22 transition metals missed by 0.4 eV per atom on average, and a compound carries its elements' errors in proportion.", "A label such as Te1 counts that element's sites, in the structure's order.", "The formation energy is relative to double hcp La, hcp Sc (ferromagnetic in r²SCAN+rVV10, unlike the real metal; the moments lower that metal by about 40 meV per Sc atom) and trigonal Te.", "Without spin–orbit coupling, a narrow gap in r²SCAN+rVV10 of a compound of Sb, Te, Hg or Tl can be too wide as well as too narrow.", "With spin–orbit coupling a gap in r²SCAN+rVV10 is usually too narrow, so it needn't be nearer the real one than the gap without."], "caution": "Some of these results are doubtful; see the notes after them.", "values": {"formation_energy_eV_per_atom": -1.671, "energy_above_hull_meV_per_atom": 2, "cohesive_energy_eV_per_atom": 4.86, "band_gap_eV": 0.94, "gap_is_direct": true, "least_direct_gap_eV": 0.94, "density_g_per_cm3": 5.97, "volume_Å3_per_atom": 31.53, "magnetic_order": "none", "formation_energy_with_spin_orbit_eV_per_atom": -1.663, "band_gap_with_spin_orbit_eV": 0.7, "least_direct_gap_with_spin_orbit_eV": 0.7, "dimensions_of_bonding": 3, "is_polar": false, "nearest_neighbours_Å": {"Sc–Te": 2.87, "La–Te": 3.18}, "neighbours": {"La": "8 Te at 3.18 to 3.72 Å [1 more Te at 4.41 Å]", "Sc": "6 Te (2 at 2.87, 2 at 2.91 and 2 at 2.93 Å) [ScTe₆ octahedron, angles 87 to 93°]", "Te1": "2 Sc at 2.87 Å (138° apart) and 2 La at 3.18 and 3.21 Å", "Te2": "2 Sc at 2.91 and 2.93 Å (137° apart) and 3 La (1 at 3.26, 1 at 3.33 and 1 at 3.72 Å)"}, "lowest_mixture_of_other_formulas": [{"formula": "La3ScTe6", "space_group": "Pnnm", "share_of_atoms": 0.667, "formation_energy_eV_per_atom": -1.788, "structure_is_by_analogy": true}, {"formula": "Sc2Te3", "space_group": "Fddd", "share_of_atoms": 0.333, "formation_energy_eV_per_atom": -1.442, "structure_is_from": "the Materials Project"}], "energy_above_that_mixture_meV_per_atom": 2}, "structure": {"cell": {"a": 8.122, "b": 10.736, "c": 7.233}, "sites": [["La", "4c", 0.1159, 0.25, 0.4497], ["Sc", "4a", 0, 0, 0], ["Te", "4c", 0.4699, 0.25, 0.6372], ["Te", "8d", 0.1805, 0.5607, 0.6647]], "relaxed_in": "r²SCAN+rVV10", "before_relaxation": {"source": "a guess, made by putting other elements into another crystal's structure, and relaxing or resizing it with learned potentials", "space_group": "Pnma", "cell": {"a": 8.139, "b": 10.797, "c": 7.35}, "sites": [["La", "4c", 0.1099, 0.25, 0.4525], ["Sc", "4a", 0, 0, 0], ["Te", "4c", 0.4675, 0.25, 0.6347], ["Te", "8d", 0.1828, 0.5601, 0.671]]}}, "notes_on_the_results": {"notes": ["Through its 8 Te, La shares faces with 2 Sc, edges with 4 La and 4 Sc, and corners with 6 La and 2 Sc. Through its 6 Te, Sc shares faces with 2 La, edges with 4 La, and corners with 2 La and 6 Sc (Sc–Te–Sc 137 to 138°).", "Learned potentials relaxed some other structures of this formula and put them higher, and DFT didn't calculate them, so one may still be lower.", "The relaxed crystal is itself among the listed phases, one built by analogy with a form of LaScO₃.", "No moments survive from a start with parallel spins.", "The band gap is direct, at Γ.", "Its band edges weren't searched for again with spin–orbit coupling, so its gap with that may be too wide."], "on_the_method": {"known_error": "On compounds with a large volume per atom in our tests, it missed measured formation enthalpies by 0.06 eV per atom and volumes by 1.7% on average. Its competing phases and elements may have used any of our builds. Put on one zero, their energies agreed within 0.13 meV per atom in nine of ten, but about one magnetic run in fifty ended in another state."}}, "run_times": {"relaxation_and_ground_state": ["The learned potential PET-MAD, first guess at the structure, which DFT may not use (20 atoms): 11 s on 4 vCPUs (AMD EPYC).", "r²SCAN+rVV10 single point, 3 runs (20 atoms): from 13 s (72 k-points) to 15 s (3×3×3 k-mesh, spin-polarised) on 16 vCPUs (AMD EPYC), summing to 42 s.", "r²SCAN+rVV10 single point (20 atoms, 24 k-points): 22 s on 4 vCPUs (AMD EPYC).", "r²SCAN+rVV10 relaxation (20 atoms, 36 k-points, 6 steps): 21 s on 16 vCPUs (AMD EPYC).", "r²SCAN+rVV10 single point with band energies, 2 runs (20 atoms, 36 k-points): 12 s (bands at 14 k-points) and 30 s (bands at 72 k-points) on 16 vCPUs (AMD EPYC).", "r²SCAN+rVV10+SOC single point with band energies (20 atoms, 24 k-points, bands at 13 k-points): 59 s on 16 vCPUs (AMD EPYC).", "Together these used 46 vCPU-minutes."]}}